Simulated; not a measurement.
{"formula": "Cr2TaTe6", "space_group": "C2/m", "property": "magnetic ground state among collinear orders", "method": {"name": "r²SCAN+rVV10", "program": "dft", "known_error": "On metals of V to Ni other than oxides and halides in our tests, it told rightly whether a magnet has a net moment or is an antiferromagnet in 82 of 96, made strong magnets' net moments 14% too large on average, and gave moments to 13 of 22 that have no magnetic order. Its competing phases and elements may have used any of our builds. Put on one zero, their energies agreed within 0.13 meV per atom in nine of ten, but about one magnetic run in fifty ended in another state."}, "notes": ["The moments are spins alone, and a site's is that within a sphere whose radius is about 0.4 of its atom's shortest bond.", "A label such as Te1 counts that element's sites, in the structure's order.", "The values with spin–orbit coupling rest on a further run, with no atom moved and the spins started along c. All the others leave it out.", "The polarisation is averaged over about 0.1 eV.", "Moments that are too large can reverse the polarisation's sign, as they do in iron.", "In our tests, without rVV10, r²SCAN made most magnetic metals' net moments too large, a few by over half. A weak moment can be several times too large, and even a large one may not be real."], "caution": "Some of these results are doubtful; see the notes after them.", "values": {"magnetic_order": "ferromagnetic", "kind_of_order_is_decided_in_this_method": false, "net_moment_μB_per_formula_unit": 5.6, "magnetisation_T": 0.26, "site_moments_μB": {"Cr": 3.01, "Ta": 0.12, "Te1": -0.1, "Te2": -0.18, "Te3": -0.06}, "spin_polarisation_at_fermi_level_percent": 11, "with_spin_orbit": {"sizes_of_spin_moments_μB": {"Cr": 3.02, "Te": {"from": 0.05, "to": 0.18}}, "net_spin_moment_μB_per_formula_unit": 5.59}, "without_it_on_the_same_k_points": {"sizes_of_spin_moments_μB": {"Cr": 3.01, "Te": {"from": 0.06, "to": 0.18}}, "net_spin_moment_μB_per_formula_unit": 5.55}, "list_of_orders": [{"order": "parallel spins", "energy_meV_per_magnetic_atom": 0}, {"order": "spins opposed in none of the Cr–Cr pairs at 3.78 Å, none at 3.88 Å, none at 6.37 Å and all at 7.08 Å", "energy_meV_per_magnetic_atom": 0.6}, {"order": "spins opposed in none of the Cr–Cr pairs at 3.78 Å, none at 3.88 Å, all at 6.37 Å and none at 7.08 Å", "energy_meV_per_magnetic_atom": 5.7}, {"order": "spins opposed in none of the Cr–Cr pairs at 3.78 Å, none at 3.88 Å, all at 6.37 Å and all at 7.08 Å", "energy_meV_per_magnetic_atom": 8.2}, {"order": "spins opposed in all of the Cr–Cr pairs at 3.78 Å, half at 3.88 Å, none at 6.37 Å and none at 7.08 Å", "energy_meV_per_magnetic_atom": 50}]}, "structure": {"cell": {"a": 13.686, "b": 3.774, "c": 10.951, "beta": 118.64}, "sites": [["Cr", "4i", 0.3371, 0, 0.6736], ["Ta", "2a", 0, 0, 0], ["Te", "4i", 0.0011, 0, 0.2536], ["Te", "4i", 0.3245, 0, 0.4193], ["Te", "4i", 0.3296, 0, 0.9169]], "relaxed_in": "r²SCAN+rVV10", "starting_structure": "a calculated one from the Alexandria database"}, "ground_state": {"method": "r²SCAN+rVV10", "program": "dft", "energy_above_hull_meV_per_atom": 21}, "notes_on_the_results": {"notes": ["By their coarse meshes of k-points, the list's energies can be several meV off.", "The magnetic order is undecided, since the lowest states are too close to rank with confidence. One of them has opposed spins and no net moment, and the values are for another.", "This is the lowest state found from 13 collinear starts. The list's distances and energies, per Cr, are from rougher runs with fewer k-points, on the structure relaxed from parallel spins. With the two compared states relaxed and with the full k-points, the best other state lies 1.3 meV per Cr higher. The list leaves out further states, from +31 up."]}}